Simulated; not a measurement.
{"formula": "BaSrNbWO6", "space_group": "F-43m", "property": "magnetic ground state among collinear orders", "method": {"name": "r²SCAN+U (U = 3 eV on W)", "program": "dft", "known_error": "On oxides and halides with a U in our tests, it told rightly whether a magnet has a net moment or is an antiferromagnet in 158 of 184, missed measured ordered moments by 0.3 μB on average, and gave an order to 10 of 11 that really have none. Its competing phases and elements may have used one too. Put on one zero, their energies agreed within 0.13 meV per atom in nine of ten, but about one magnetic run in fifty ended in another state."}, "notes": ["The moments are spins alone, and a site's is that within a sphere whose radius is about 0.4 of its atom's shortest bond. That holds only a third to three quarters of a 4d or 5d ion's spin.", "The values with spin–orbit coupling rest on a further run, with no atom moved and the spins started along c. All the others leave it out.", "The gap in r²SCAN+U may be too narrow, but a U on Mo or W can also open a gap in a crystal that is really a metal.", "The magnetic orders were compared without spin–orbit coupling, which is strong on W, and can change which is lowest."], "caution": "Some of these results are doubtful; see the notes after them.", "values": {"magnetic_order": "antiferromagnetic", "kind_of_order_is_decided_in_this_method": true, "net_moment_μB_per_formula_unit": 0.0, "site_moments_μB": {"Nb": [0.04, -0.04], "W": [1.29, -1.29]}, "with_spin_orbit": {"sizes_of_spin_moments_μB": {"W": 1.27}}, "without_it_on_the_same_k_points": {"sizes_of_spin_moments_μB": {"W": 1.29}}, "list_of_orders": [{"order": "the ground state's order (spins opposed in 2/3 of the W–W pairs at 5.78 Å)", "energy_meV_per_magnetic_atom": -135}, {"order": "spins opposed in 7/12 of the W–W pairs at 5.78 Å", "energy_meV_per_magnetic_atom": -123}, {"order": "spins opposed in half of the W–W pairs at 5.78 Å", "energy_meV_per_magnetic_atom": -107}, {"order": "parallel spins", "energy_meV_per_magnetic_atom": 0}]}, "structure": {"cell": {"a": 8.157}, "sites": [["Ba", "4a", 0, 0, 0], ["Sr", "4b", 0.5, 0.5, 0.5], ["Nb", "4c", 0.25, 0.25, 0.25], ["W", "4d", 0.75, 0.75, 0.75], ["O", "24g", 0.0058, 0.25, 0.25]], "relaxed_in": "r²SCAN+U (U = 3 eV on W)", "starting_structure": "a calculated one from the Materials Project"}, "ground_state": {"method": "r²SCAN+U", "program": "dft", "energy_above_hull_meV_per_atom": 55}, "notes_on_the_results": {"notes": ["By their coarse meshes of k-points, the list's energies can be several meV off.", "The lowest calculated mixture of competing phases rests on the fitted energy of W, with which that metal's compounds are usually off by 0.1 eV for each of its atoms, and seldom by over 0.3. Alloys and other metal-rich compounds of W are left out in r²SCAN+U, and one of them might lower the mixture.", "Spins are opposed in 2/3 of the W–W pairs at 5.77 Å and in none at 8.16 Å. The spins form alternating (100) layers, 4.1 Å apart.", "This is the lowest state found from five collinear starts. The list's distances and energies, per W, are from rougher runs with fewer k-points, on the structure relaxed from parallel spins. With the two compared states relaxed and with the full k-points, this state lies 141 meV per W below parallel spins. The list leaves out the state without moments, which lies at +1498."]}}